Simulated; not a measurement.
{"formula": "Ba3NiRu2O9", "space_group": "P-3m1", "property": "electric field gradients and quadrupole couplings", "method": {"name": "r²SCAN+U (U = 2.4 eV on Ni)", "program": "our DFT code", "known_error": "In our tests on 74 crystals, none a known magnet or with a U, 83 quadrupole couplings lay typically 10% from the measured ones, but small ones can be far off, and in four salts with nearly degenerate d orbitals Fe's Mössbauer splittings were mostly 1.6 to 3 times too large."}, "notes": ["The gradients are for atoms at rest. Vzz is the tensor's principal value of largest size. A coupling is the size of eQVzz/h, for the isotope's tabulated quadrupole moment Q (Stone, IAEA, INDC(NDS)-0833, 2021). A site's number counts its element's sites in the structure's order.", "The gradient at Ni is less sure than the known error says. In our repeats of gradients over 0.3 × 10²¹ V/m² that passed our other checks, our DFT code's and VASP's sizes differed by over a quarter at 17 of 48 sites of Ni and 12 of 44 of Ir, against 4% of all others.", "The gradients are those of the magnetic state, whose order, uneven filling of the orbitals or slight distortion can give a site a gradient or an asymmetry that the structure's symmetry forbids. Where it makes a site's atoms differ, the largest is given. An NQR line leaves out the hyperfine field of that order, which would split it.", "The remaining notes are on the crystal's structure and ground state.", "r²SCAN+U can choose the wrong magnetic order, or give one to a crystal that really has none."], "caution": "The crystal's structure or ground state is in some doubt; see the notes after the results.", "structure": {"cell": {"a": 5.678, "c": 6.966}, "sites": [["Ba", "1a", 0, 0, 0], ["Ba", "2d", "1/3", "2/3", 0.3369], ["Ni", "1b", 0, 0, 0.5], ["Ru", "2d", "1/3", "2/3", 0.83], ["O", "3e", 0.5, 0, 0], ["O", "6i", 0.1726, 0.8274, 0.6749]], "relaxed_in": "r²SCAN+U (U = 2.4 eV on Ni)", "starting_structure": "a calculated one from the Alexandria database"}, "values": {"sites": {"Ba1": {"Vzz_1e21_V_per_m2": -0.89, "asymmetry": 0.0, "isotope": "137Ba", "quadrupole_coupling_size_MHz": 5.06, "highest_NQR_line_MHz": 2.53}, "Ba2": {"Vzz_1e21_V_per_m2": 0.74, "asymmetry": 0.0, "isotope": "137Ba", "quadrupole_coupling_size_MHz": 4.22, "highest_NQR_line_MHz": 2.11}, "Ni": {"Vzz_1e21_V_per_m2": 0.047, "asymmetry": 0.0, "isotope": "61Ni", "quadrupole_coupling_size_MHz": 0.185, "highest_NQR_line_MHz": 0.092}, "Ru": {"Vzz_1e21_V_per_m2": -0.76, "asymmetry": 0.0, "isotope": "101Ru", "quadrupole_coupling_size_MHz": 8.48, "highest_NQR_line_MHz": 2.54}, "O1": {"Vzz_1e21_V_per_m2": 9.91, "asymmetry": 0.01, "Vzz_axis": "towards a neighbouring Ru", "isotope": "17O", "quadrupole_coupling_size_MHz": 6.14, "highest_NQR_line_MHz": 1.84}, "O2": {"Vzz_1e21_V_per_m2": 10.4, "asymmetry": 0.01, "Vzz_axis": "along its bonds to Ni and Ru", "isotope": "17O", "quadrupole_coupling_size_MHz": 6.44, "highest_NQR_line_MHz": 1.93}}}, "ground_state": {"method": "r²SCAN+U", "program": "our DFT code", "energy_above_hull_meV_per_atom": 11, "magnetic_order": "antiferromagnetic"}, "notes_on_the_results": {"notes": ["By Löwdin's projections, O1's p orbital along the axis of Vzz holds 1.51 electrons, and the two across it 1.71 each on average; O2's p orbital along the axis of Vzz holds 1.50 electrons, and the two across it 1.72 each on average. These counts move charge from anions to cations, so they compare only between sites with like neighbours, and to about 0.03 electron. In our tests such counts followed large changes of a gradient, but not always those of about 10%.", "The remaining notes are on the crystal's structure and ground state.", "The crystal lies 11 meV per atom above another structure of this formula, one from the Materials Project in space group P6_3/mmc.", "The crystal has moments on Ru, which has no U, and in our tests on such compounds the gap in r²SCAN+U was typically a third of HSE06's.", "The ground state leaves out spin–orbit coupling, which is strong on Ru, and can change or remove the moments, and with them the order and any gap."]}, "run_times": {"this_property": ["Our DFT code, r²SCAN+U single point with electric field gradients (30 atoms, 144 k-points, spin-polarised): 26 s on 16 vCPUs (AMD EPYC).", "Our DFT code, r²SCAN+U single point (30 atoms, 144 k-points, spin-polarised): 36 s on 16 vCPUs (AMD EPYC).", "Together these used 17 vCPU-minutes."]}}